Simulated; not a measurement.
{"series": "Nb adatoms on faces of Pd", "what_changes": "the face", "about": "These values are gathered from the members' own records, and the series may have further members that aren't given here. A pair of members is compared in the methods that have both. The methods disagree on it if two put it in opposite orders, each by more than any stated margin, and it's otherwise too close to tell if one is within that margin. Signs are counted likewise. A percentage is null where the mean size is within the margin. Agreement between methods doesn't show that they're right.", "quantities": [{"quantity": "barrier for hopping, in the easiest direction, in eV", "methods_and_checks": ["Plane-wave PAW in the DFT code. Sites and paths were searched on a learned potential that was corrected to each member's first method, and were converged in every semilocal one, while any hybrid's values are single points. A barrier for hopping is the highest saddle on the lowest route that was found from the adatom's lowest site to a copy of it, less that site's energy. On flat faces, mostly of metals, r²SCAN+rVV10's barriers have a median error of 26% against 87 measurements, which misses our mark of 20%."], "members": [{"member": "Pd(100)", "note": "Its own record lists a doubt, and the adatom is only metastable on the surface. A rearranged structure has an adsorption energy of -9.32 eV in PBEsol.", "PBEsol": 1.828, "r²SCAN+rVV10": 1.816, "RPBE": 1.764}, {"member": "Pd(111)", "note": "Its own record lists a doubt.", "PBEsol": 0.106, "r²SCAN+rVV10": 0.086, "RPBE": 0.067}], "agreement": {"margin": 0.02, "all methods": {"on_each_member's_sign": {"agree": 2, "disagree": 0}, "on_each_pair's_order": {"agree": 1, "disagree": 0}}, "r²SCAN+rVV10 against PBEsol": {"on_each_member's_sign": {"agree": 2, "disagree": 0}, "on_each_pair's_order": {"agree": 1, "disagree": 0}, "mean_difference": -0.016, "mean_absolute_difference_as_percent_of_the_mean_size": 1.7, "mean_absolute_difference_in_changes_between_members_as_percent_of_their_mean_size": 0.5}, "RPBE against PBEsol": {"on_each_member's_sign": {"agree": 2, "disagree": 0}, "on_each_pair's_order": {"agree": 1, "disagree": 0}, "mean_difference": -0.0515, "mean_absolute_difference_as_percent_of_the_mean_size": 5.3, "mean_absolute_difference_in_changes_between_members_as_percent_of_their_mean_size": 1.5}}}, {"quantity": "adsorption energy, in eV", "methods_and_checks": ["Plane-wave PAW in the DFT code. Sites and paths were searched on a learned potential that was corrected to each member's first method, and were converged in every semilocal one, while any hybrid's values are single points. An adsorption energy is from the clean slab and the free atom, and is negative where the atom binds. Against 26 measured adsorption energies of metal atoms, nearly all on metals, r²SCAN+rVV10's median error is 26% (0.53 eV; always guessing the measured median gives 15%), and it binds too strongly in 21. That misses our mark of 10%."], "members": [{"member": "Pd(100)", "note": "Its own record lists a doubt, and the adatom is only metastable on the surface. A rearranged structure has an adsorption energy of -9.32 eV in PBEsol.", "PBEsol": -8.129, "r²SCAN+rVV10": -7.089, "RPBE": -6.679}, {"member": "Pd(111)", "note": "Its own record lists a doubt.", "PBEsol": -7.08, "r²SCAN+rVV10": -5.998, "RPBE": -5.647}], "agreement": {"margin": 0.02, "all methods": {"on_each_member's_sign": {"agree": 2, "disagree": 0}, "on_each_pair's_order": {"agree": 1, "disagree": 0}}, "r²SCAN+rVV10 against PBEsol": {"on_each_member's_sign": {"agree": 2, "disagree": 0}, "on_each_pair's_order": {"agree": 1, "disagree": 0}, "mean_difference": 1.06, "mean_absolute_difference_as_percent_of_the_mean_size": 14.0, "mean_absolute_difference_in_changes_between_members_as_percent_of_their_mean_size": 4.0}, "RPBE against PBEsol": {"on_each_member's_sign": {"agree": 2, "disagree": 0}, "on_each_pair's_order": {"agree": 1, "disagree": 0}, "mean_difference": 1.44, "mean_absolute_difference_as_percent_of_the_mean_size": 19.0, "mean_absolute_difference_in_changes_between_members_as_percent_of_their_mean_size": 1.6}}}]}